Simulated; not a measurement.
{"formula": "La2Pd3AuZn4", "space_group": "P-4m2", "property": "Bader charges", "method": {"name": "r²SCAN, with Bader's analysis of the density", "program": "our DFT code", "known_error": "In our tests on over 100 crystals, our DFT code's and VASP's mean charges of an element differed by 0.01 e in the median, and by about 0.3 e at most, in perchlorates, where our DFT code's match a calculation with all the electrons."}, "notes": ["Sites are numbered by element in the order of the structure's list, and are given only where an element's atoms differ by 0.05 e or more.", "A Bader charge is not an oxidation state: in a salt it's usually smaller, and in an alloy it also counts how the atoms share the space.", "Our own script averages the atoms' charges, and gives any maximum of the density on a bond between two like atoms of a non-metal or metalloid to those atoms.", "Electrons between the atoms, as in an electride, count as an atom's unless the density has a maximum there.", "The values leave out spin–orbit coupling."], "structure": {"cell": {"a": 4.362, "c": 10.347}, "sites": [["La", "2g", 0, 0.5, 0.247], ["Pd", "1a", 0, 0, 0], ["Pd", "2g", 0, 0.5, 0.6272], ["Au", "1b", 0.5, 0.5, 0], ["Zn", "1c", 0.5, 0.5, 0.5], ["Zn", "1d", 0, 0, 0.5], ["Zn", "2g", 0, 0.5, 0.8692]], "relaxed_in": "r²SCAN", "starting_structure": "a calculated one from the Alexandria database"}, "values": {"mean_charges_e": {"La": 1.62, "Pd": -0.92, "Au": -0.93, "Zn": 0.11}, "charges_of_unlike_sites_e": {"Pd1": -0.67, "Pd2": -1.04}, "mean_basin_volumes_Å3": {"La": 22.5, "Pd": 22.5, "Au": 23.5, "Zn": 15.2}}, "ground_state": {"method": "r²SCAN", "program": "our DFT code", "energy_above_hull_meV_per_atom": 44, "magnetic_order": "none"}, "run_times": {"this_property": ["Our DFT code, r²SCAN single point with Bader charges (10 atoms, 432 k-points): 35 s on 4 vCPUs (AMD EPYC)."]}}